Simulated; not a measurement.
{"material": "amorphous Zn₇₆In₁₆Sn₈ oxide", "family": "amorphous oxide semiconductors", "design": {"base": "Zn", "second": "Sn", "second_percent": 8, "third": "In", "third_percent": 16, "fourth": null, "fourth_percent": 0}, "nominal_atomic_percent": {"In": 7.41, "O": 53.7, "Sn": 3.7, "Zn": 35.19}, "method": "One cell of this glass, which learned potentials quenched from the melt and DFT then relaxed. One cell's values scatter about the glass's. Springs kept the hot anions from pairing. So fast a quench leaves more disorder than a real glass has, and the composition may really crystallise or unmix. VASP then calculated the cells in r²SCAN+rVV10 at one k-point, without spin. A cell counts as relaxed if no force is over 0.15 eV/Å. A learned potential proposes how the ions follow a strain or a field, and directions in which it slides are pinned. That can leave one cell's modulus a fifth too high. The moduli are Voigt's averages, an upper bound. Neighbours are counted within 1.32 times the cation's usual distance to its three nearest anions, and their means are over the cations. The mean bond length averages each kind of bond's median. The formation energy is from the elements' crystals and molecules, whose runs had their own cutoff and k-meshes, with no correction. The electrons' responses are plain r²SCAN's. ε∞ is from our DFT code, by perturbation theory on a 3×3×3 mesh, with the cells as VASP had relaxed them. The ions' part of κ is VASP's, with Born charges from a finite field at one k-point. The spectrum is VASP's, of independent electrons on a 3×3×3 mesh, with the empty bands raised by HSE06's shift. Tauc's line is fitted where α is 30,000 to 200,000 per cm, and no gap is given where it ends well below the cells' lowest transitions. The index is at 633 nm, from our DFT code's ε∞, with that spectrum's dispersion.", "check_against_measurements": {"summary": "Against measurements on dense films and bulk glasses of oxides and oxynitrides, this method's mean error, and its root-mean-square error in a change, were: density 1% low and 5% (45 cases); Young's modulus 18% low and 21% (29 cases); index 1% high and 3% (34 cases); dielectric constant κ 3% low and 37% (76 cases); Tauc gap 13% low and 23% (31 cases, and 1 with no value). Over amorphous materials of all sorts, they were 1% high and 2% for 50 bond lengths, and 1% high and 13% for 53 coordination numbers. No formation energy or thermal conductivity was compared. Those cases had ε∞ from VASP's finite field at one k-point, so the index and κ with our DFT code's ε∞ haven't been compared with measurements.", "properties": {"density": {"bar": "met", "least_change_taken_as_resolved": "12%"}, "Young's modulus": {"bar": "missed, with an error in a change of 21% (23% among films), against a bar of 11% and 64% for predicting no change", "least_change_taken_as_resolved": "26%"}, "refractive index": {"bar": "missed, with an error in a change of 4.1% among films, against a bar of 3.5% and 19% for predicting no change", "least_change_taken_as_resolved": "7%"}, "dielectric constant κ": {"bar": "missed, with an error in a change of 37% (45% among films), against a bar of 15% and 90% for predicting no change", "least_change_taken_as_resolved": "57%"}, "mean bond length": {"bar": "missed, with an error in a change of 2.7% among films, against a bar of 2% and 22% for predicting no change", "least_change_taken_as_resolved": "4%"}, "mean coordination number": {"bar": "missed, with an error in a change of 13% (15% among films), against a bar of 10% and 69% for predicting no change", "least_change_taken_as_resolved": "17%"}}}, "atoms_in_the_cell": {"In": 8, "O": 55, "Sn": 4, "Zn": 35}, "density_g_per_cm3": 6.009, "youngs_modulus_gpa": 103.342, "mean_coordination": 4.511, "mean_bond_length_angstrom": 2.025, "formation_energy_ev_per_atom": -1.612, "static_dielectric_constant": 13.66, "refractive_index": 2.233, "bulk_modulus_gpa": 108.479, "shear_modulus_gpa": 38.525, "electronic_dielectric_constant": 4.516, "hse06_gap_between_levels_at_gamma_ev": 2.122, "failures": [], "structure_from_the_learned_potential": {"cubic_cell_side_angstrom": 10.816, "positions_angstrom": {"In": [[2.455, 5.889, 8.891], [8.09, 4.542, 1.495], [8.719, 9.131, 4.259], [0.995, 1.762, 8.578], [2.323, 9.652, 3.953], [2.059, 10.031, 10.7], [10.735, 1.391, 4.312], [8.269, 6.957, 6.399]], "O": [[3.949, 3.053, 1.873], [6.08, 4.309, 1.172], [0.406, 6.081, 2.121], [5.456, 4.439, 3.712], [5.744, 10.31, 9.294], [1.42, 1.35, 10.649], [10.453, 10.189, 4.835], [7.147, 7.789, 4.676], [7.254, 4.287, 9.179], [9.206, 8.43, 2.254], [7.058, 1.894, 7.423], [2.011, 0.986, 3.978], [1.1, 5.413, 6.886], [3.558, 6.651, 1.697], [10.035, 3.13, 8.363], [10.107, 0.45, 8.115], [8.355, 5.373, 3.334], [6.147, 8.232, 1.094], [9.686, 3.628, 0.5], [10.801, 9.437, 10.517], [1.798, 7.531, 4.326], [2.751, 9.783, 5.968], [7.416, 10.411, 3.09], [9.805, 7.292, 4.986], [1.487, 3.386, 1.667], [7.683, 4.929, 5.929], [6.672, 7.281, 8.008], [0.511, 8.39, 7.495], [4.564, 6.032, 9.791], [5.673, 9.908, 6.651], [2.631, 4.14, 4.431], [8.159, 1.204, 10.449], [8.302, 8.929, 9.665], [4.971, 6.606, 5.393], [5.606, 1.574, 4.287], [8.604, 6.234, 0.291], [1.571, 9.262, 2.026], [4.891, 4.416, 7.14], [5.955, 0.965, 1.371], [3.256, 7.161, 7.411], [4.728, 2.538, 9.92], [8.896, 1.936, 5.261], [4.018, 9.684, 0.775], [9.318, 6.499, 8.122], [1.112, 2.004, 6.475], [0.562, 6.093, 9.686], [4.083, 1.544, 6.984], [2.347, 3.692, 9.122], [2.686, 8.059, 9.906], [10.113, 0.795, 2.196], [7.786, 2.638, 2.684], [4.483, 9.388, 3.661], [2.437, 10.68, 8.682], [10.736, 3.58, 4.306], [8.434, 9.212, 6.691]], "Sn": [[5.564, 9.941, 2.112], [7.011, 9.301, 8.117], [4.332, 7.72, 0.178], [5.76, 2.679, 2.583]], "Zn": [[6.651, 5.889, 4.313], [3.945, 3.03, 8.172], [8.649, 2.985, 9.731], [4.279, 10.748, 8.118], [5.056, 6.376, 7.509], [0.119, 2.187, 1.094], [5.525, 4.316, 10.124], [8.982, 1.782, 7.216], [8.068, 8.076, 0.677], [2.857, 2.823, 0.13], [8.222, 1.001, 1.598], [10.474, 7.868, 9.208], [5.457, 8.64, 5.181], [10.528, 9.718, 1.687], [9.377, 10.591, 9.789], [10.619, 5.372, 0.415], [1.856, 7.333, 2.302], [3.158, 7.048, 5.463], [10.339, 9.874, 6.777], [4.322, 4.5, 5.295], [4.411, 5.07, 2.154], [6.123, 1.193, 10.155], [6.817, 3.812, 7.281], [7.515, 1.193, 4.246], [2.623, 2.553, 3.134], [9.719, 6.724, 3.131], [1.071, 4.599, 3.127], [2.602, 0.893, 5.954], [2.362, 8.921, 7.737], [1.246, 3.826, 5.849], [8.856, 3.941, 4.679], [10.503, 4.973, 8.18], [0.591, 7.1, 6.005], [5.793, 1.104, 6.194], [7.838, 6.152, 9.31]]}}, "structure_relaxed_by_dft": {"cubic_cell_side_angstrom": 10.802, "positions_angstrom": {"In": [[2.44, 5.877, 8.853], [8.077, 4.545, 1.488], [8.714, 9.126, 4.264], [0.993, 1.758, 8.567], [2.296, 9.63, 3.957], [2.059, 10.029, 10.694], [10.726, 1.399, 4.323], [8.245, 6.946, 6.386]], "O": [[3.942, 3.034, 1.865], [6.07, 4.301, 1.159], [0.412, 6.079, 2.111], [5.444, 4.434, 3.692], [5.722, 10.262, 9.306], [1.403, 1.349, 10.642], [10.466, 10.173, 4.826], [7.134, 7.793, 4.671], [7.247, 4.285, 9.174], [9.199, 8.43, 2.267], [7.049, 1.879, 7.447], [2.007, 0.974, 3.969], [1.123, 5.405, 6.896], [3.566, 6.653, 1.661], [10.023, 3.118, 8.347], [10.107, 0.445, 8.108], [8.333, 5.376, 3.325], [6.148, 8.226, 1.095], [9.668, 3.617, 0.496], [10.795, 9.425, 10.514], [1.789, 7.508, 4.308], [2.743, 9.756, 5.965], [7.405, 10.393, 3.083], [9.791, 7.281, 4.985], [1.482, 3.402, 1.665], [7.671, 4.917, 5.923], [6.665, 7.278, 8.005], [0.512, 8.366, 7.503], [4.555, 6.022, 9.754], [5.656, 9.905, 6.654], [2.627, 4.137, 4.421], [8.151, 1.193, 10.439], [8.303, 8.907, 9.651], [4.967, 6.588, 5.375], [5.603, 1.57, 4.278], [8.603, 6.23, 0.294], [1.573, 9.262, 2.02], [4.884, 4.404, 7.136], [5.95, 0.969, 1.367], [3.261, 7.153, 7.396], [4.718, 2.525, 9.899], [8.883, 1.925, 5.261], [4.009, 9.687, 0.777], [9.3, 6.487, 8.1], [1.103, 1.991, 6.46], [0.564, 6.085, 9.673], [4.08, 1.549, 6.967], [2.326, 3.674, 9.109], [2.682, 8.063, 9.883], [10.1, 0.802, 2.223], [7.784, 2.642, 2.684], [4.461, 9.393, 3.658], [2.435, 10.685, 8.673], [10.721, 3.581, 4.307], [8.427, 9.217, 6.677]], "Sn": [[5.55, 9.935, 2.111], [7.005, 9.295, 8.11], [4.345, 7.73, 0.146], [5.758, 2.683, 2.577]], "Zn": [[6.626, 5.897, 4.283], [3.926, 3.025, 8.158], [8.632, 2.976, 9.716], [4.276, 10.732, 8.102], [5.057, 6.363, 7.503], [0.112, 2.187, 1.103], [5.508, 4.308, 10.1], [8.971, 1.769, 7.209], [8.074, 8.072, 0.689], [2.851, 2.816, 0.133], [8.215, 0.999, 1.599], [10.442, 7.857, 9.212], [5.439, 8.642, 5.173], [10.515, 9.716, 1.693], [9.377, 10.574, 9.784], [10.639, 5.335, 0.415], [1.864, 7.331, 2.269], [3.154, 7.048, 5.455], [10.343, 9.854, 6.77], [4.325, 4.496, 5.286], [4.381, 5.058, 2.134], [6.111, 1.181, 10.141], [6.812, 3.806, 7.277], [7.513, 1.184, 4.238], [2.615, 2.541, 3.127], [9.714, 6.713, 3.127], [1.079, 4.617, 3.14], [2.607, 0.885, 5.945], [2.357, 8.909, 7.745], [1.256, 3.82, 5.854], [8.835, 3.935, 4.664], [10.473, 4.962, 8.166], [0.591, 7.086, 6.002], [5.793, 1.119, 6.185], [7.825, 6.154, 9.308]]}}, "run_times": ["r²SCAN response to a field in our DFT code, 4 runs (95 to 104 atoms): 28 to 32 s each on one H100."]}